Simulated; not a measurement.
{"formula": "BaRhF6", "space_group": "R-3m", "property": "magnetic ground state among collinear orders", "method": {"name": "r²SCAN", "program": "dft", "known_error": "On insulators without a U in our tests, it told rightly whether a magnet has a net moment or is an antiferromagnet in 124 of 135, missed measured ordered moments by 0.4 μB on average, and gave an order to 9 of 22 that really have none."}, "notes": ["The moments are spins alone, and a site's is that within a sphere whose radius is about 0.4 of its atom's shortest bond. That holds only a third to three quarters of a 4d or 5d ion's spin."], "caution": "Some of these results are doubtful; see the notes after them.", "structure": {"cell": {"a": 7.475, "c": 7.197}, "sites": [["Ba", "3a", 0, 0, 0], ["Rh", "3b", 0, 0, 0.5], ["F", "18h", 0.1174, 0.8826, 0.6624]], "relaxed_in": "r²SCAN", "starting_structure": "a calculated one from the Materials Project"}, "values": {"magnetic_order": "ferromagnetic", "kind_of_order_is_decided_in_this_method": false, "net_moment_μB_per_formula_unit": 1.0, "magnetisation_T": 0.1, "site_moments_μB": {"Rh": 0.58, "F": [0.07, 0.02]}, "list_of_orders_from_another_structure_or_filling": [{"order": "spins opposed in 2/3 of the Rh–Rh pairs at 4.93 Å", "energy_meV_per_magnetic_atom": -65}, {"order": "parallel spins", "energy_meV_per_magnetic_atom": 0}, {"order": "spins opposed in 1/3 of the Rh–Rh pairs at 4.93 Å", "energy_meV_per_magnetic_atom": 12.3}, {"order": "spins opposed in half of the Rh–Rh pairs at 4.93 Å", "energy_meV_per_magnetic_atom": 18.0}, {"order": "spins opposed in all of the Rh–Rh pairs at 4.93 Å", "energy_meV_per_magnetic_atom": 43}]}, "ground_state": {"method": "r²SCAN", "program": "dft", "energy_above_hull_meV_per_atom": 5}, "notes_on_the_results": {"notes": ["By their coarse meshes of k-points, the list's energies can be several meV off.", "The crystal lies 5 meV per atom above another structure of this formula, one built by analogy with a form of BaIrF₆, in space group R-3.", "The magnetic order is undecided, since the lowest states are too close to rank with confidence. One of them has opposed spins and no net moment, and the values are for another.", "This is the lowest state found from eight collinear starts. The list's distances and energies, per Rh, are from rougher runs with fewer k-points, on the structure to which parallel spins first relaxed. With the two compared states relaxed and with the full k-points, the best other state lies 0.8 meV per Rh higher. The list leaves out the state without moments, which lies at +178. In the list, the states at 0, +12.3, +18.0 and +43 are metals.", "Parallel spins gain 84 meV per Rh on leaving the crystal's symmetry, under which the electrons share a degenerate level's orbitals equally. That comes from filling some of those orbitals rather than others, together with the distortion, and mostly from the filling if the atoms hardly move.", "A distortion to a lower symmetry strains the crystal by up to 1.6% and shifts atoms by up to 0.02 Å, which is averaged out in the structure that is given. Before that averaging, Rh has 6 F (2 at 1.90 and 4 at 1.93 Å).", "The list is from before parallel spins gained 84 meV per Rh, so its differences hold much of that gain, and aren't couplings of the spins.", "Without a U, the gap in r²SCAN of a compound with moments on an open d shell can be several times too narrow.", "The ground state leaves out spin–orbit coupling, which is strong on Rh, and can change or remove the moments, and with them the order and any gap."]}}